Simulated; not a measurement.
{"title": "Selective deposition: a molecule's loss from a full layer of SiMe₃(NMe₂) [(dimethylamino)trimethylsilane] on amorphous Al₂O₃ with 7.2 OH per nm², by H₂O [water]", "notation": "A star marks what is bound to the surface. Where an atom or a bond is called the face's, it may be the layer's.", "scope": "Only a few sorts of loss were searched, and “the by-product” is whatever leaves the layer. No other isomer of what leaves was searched.", "series": [{"series": "Selective deposition: a molecule's loss from a layer of SiMe₃(NMe₂) [(dimethylamino)trimethylsilane] on each surface, by H₂O [water]", "what_changes": "the surface"}, {"series": "Selective deposition: a molecule's loss from a layer of each inhibitor on amorphous Al₂O₃ with 7.2 OH per nm², by H₂O [water]", "what_changes": "the inhibitor"}, {"series": "Selective deposition: a molecule's loss from a layer of SiMe₃(NMe₂) [(dimethylamino)trimethylsilane] on amorphous Al₂O₃ with 7.2 OH per nm², by each co-reactant", "what_changes": "the co-reactant"}], "method": {"slab": "The slab was cut from a glass that the learned potential PET-MAD-S 1.6 quenched from the melt, and that r²SCAN+rVV10 relaxed to zero stress. Its lower part is held, and carries three split water molecules. That potential placed the water, and annealed the slab, and r²SCAN+rVV10 then chose among several forms. It carries a layer of SiC₃H₉ from SiMe₃(NMe₂), held by Si–O bonds, in place of some of the face's H (SiMe₃(NMe₂) + H* → SiC₃H₉* + C₂H₇N), with 3 in the cell, or 2.7 per nm². Learned potentials proposed that packing, and it's full by our own criterion. For each sort of loss up to three molecules were tried, from the half that the potential finds better held (or the nearest pairs, for a disulfide), and the easiest is given. A weaker one may go sooner, and the last ones later. For this record DFT relaxed all but the 52 held atoms of the slab's 147 (Al₃₆Si₃C₉H₃₈O₆₁), in a periodic cell of 10.36 by 10.70 Å at 90° (1.11 nm²) that is 30 Å high.", "dft": "Plane-wave PAW DFT, with a cutoff of 540 eV (around which the plane waves fade out), the Γ point alone, Gaussian smearing of 0.01 eV and a dipole correction. Each gas is one molecule in a box, at the same cutoff. Structures were converged on r²SCAN+rVV10's own forces, to 0.03 eV/Å unless a doubt says otherwise, by our optimiser, in which a learned potential only chooses the next point. Each energy is then a single point with a search for lower electronic states, magnetic ones included. The values in HSE06-D3(BJ), optB88-vdW, rev-vdW-DF2 and ωB97M-V are such single points on r²SCAN+rVV10's structures, and not those methods' own minima or saddles.", "search_for_poses": "The bound state is the lowest unreacted one that the searches for reactions met, so only places near the reacting sites were tried.", "search_for_reactions": "The sorts of reaction were chosen by rule, from the molecule's groups and the face's sites. Each was searched with the potential PET-MAD (PET-MAD-S 1.6, learned from r²SCAN without spin), with D3(BJ) added, from many docked starts at a few sites of each kind, by climbing from half-made bonds and by driving them. DFT followed the likeliest paths of the likeliest sorts, going by their tops and by how firmly their products are held. A product is its own path's, and a lower one may lie at another site. A saddle has a negative curvature in DFT, and was followed down on both sides. No barrier was searched for between the gas, the bound state and a path's own start. A lower path, or another reaction altogether, may exist.", "warnings": "The optimiser's points go through the program's interface for dynamics, which can warn of a trajectory's energy whenever the search jumps to an unrelated structure. A real change of electronic state at a given structure shows against its single point, and is then listed as a doubt.", "states": "All of these are r²SCAN+rVV10's, unless a key names another method. An atom's number is its place in the cell, and a bonded neighbour is any atom within about 1.3 times the sum of the covalent radii, which at a saddle can be a mere contact. Energies count from the surface before the step, with any arriving gas far away. An imaginary wavenumber is from DFT's curvature along a direction that the optimiser's model gave, so its size is a lower limit. A slab's gap and edges are those of the whole thin slab at its k-points, surface states and underside included, so they aren't the material's own. Where a molecule has no bound empty level, its LUMO is a state of its box. The dipole is the whole cell's, and is positive where its positive end is on top. Lists of vibrations hold the other atoms still, and so can give a smaller imaginary one. Positions are those of the molecule and the atoms that hold it, with the vacuum along +z."}, "known_errors": ["This method's transition states missed our check against measurements: r²SCAN+rVV10 put 18 of 19, mostly of small molecules on silicon and metals, lower against the gas than experiments do, and was off by 0.38 eV on average (76% of their mean size, or 3.7 decades in a rate at 250 °C), and rev-vdW-DF2 by 0.30 eV (59%). A second check judged r²SCAN+rVV10's mean errors by pass marks that we fixed beforehand. Its measurements are mostly of small molecules, and its desorptions mostly of weakly bound ones, near 200 K. The 55 free-energy barriers to desorption from metals were 22% off, mostly too high, which passes, but is no better than guessing one value for all (rev-vdW-DF2 was 30% off, mostly too low, and misses). Without Au and Ag r²SCAN+rVV10's error is 32%, which would miss. The 31 on bare oxides and graphite were 18% off, which passes (rev-vdW-DF2 was 29% off, and misses). The 20 prefactors of desorption were 1.5 decades off, mostly too high, which only just passes, but is no better than guessing one value for all. The 16 free-energy barriers to a first reaction on metals were 26% off, mostly too low, which misses (rev-vdW-DF2 was 26% off, mostly too low, and misses). The 14 free-energy barriers to a layer's decomposition on metals were 51% off, mostly too high, which misses, and is no better than guessing one value for all (rev-vdW-DF2 was 50% off, and misses). The worst was four times too high, in a perfect layer that left its fragments no free site, and 3 more layers gave no value. The 10 chances that a precursor reacts at a collision were 4.2 decades off, too high in 8, which misses, and is no better than guessing one value for all (rev-vdW-DF2 was 4.0 decades off, too high in 8, and misses). About half of those references are our estimates from the dose that saturates a face, whereas the calculation is for its best site. The 12 chances that H₂ or CH₄ reacts at a collision with a metal were 1.6 decades off, too high in 12, which passes (rev-vdW-DF2 was 1.0 decades off, too high in 10, and passes). The 43 full layers' densities were 27% off, which misses. On metals the outcome was right for 42 of 43 molecules that react on heating, and 18 of 27 that leave whole, which misses. Another 5 of its slowest cases hadn't ended. No rate was checked for a precursor of Mo, Ru or Hf, on a native oxide, or for any precursor on a layer.", "Outside the rates, energies are electronic ones, extrapolated to no smearing, with no zero-point, thermal or entropy terms and no spin–orbit coupling. They hold for this slab and coverage, and the slab's size wasn't varied for this case.", "The layer is one small, perfect patch, and its neighbours' rearranging adds noise to every energy. A molecule beside a gap, a step or an earlier loss may go much sooner. One that has made further bonds to the face or to its neighbours, which this layer leaves out, may go much later.", "These are calculated steps on ideal slabs, and no forecast of whether or where a film grows, even where the methods agree. A rule that we built on such steps called 22 of 50 published cases of selective deposition rightly (44%), where always saying “no selectivity” gets 25.", "The Al₂O₃ slab isn't in its lowest form. The values here count from the slab as it was prepared, unless they say otherwise."], "doubts": ["This is one patch of 1.1 nm² of one glass, whose sites differ from each other and from other patches'."], "binding": {"value": {"quantity": "adsorption energy, which is negative where it binds. With its sign turned it's the barrier to desorption, if none lies in the way of adsorption", "eV": {"r²SCAN+rVV10": -0.91, "HSE06-D3(BJ)": -0.75, "optB88-vdW": -0.81, "rev-vdW-DF2": -0.74, "ωB97M-V": -0.89}, "agreement": "The slab's 5 methods with dispersion agree on the sign, and span 0.17 eV, or 19% of r²SCAN+rVV10's value."}, "held_by": "1 bond between its O and the face's Al and 1 hydrogen bond between its H and the face's O", "shortest_distances_Å": {"its O to the face's Al": 2.28, "its H to the face's O": 1.71}, "its_most_stretched_bond": "O–H, by 4%", "states": {"the surface alone": {"bonded_neighbours_Å": {"Al63": "O79 1.79, O66 1.80, O48 1.82, O77 1.84, O52 1.98", "O105": "Si109 1.62, Al75 1.72"}, "bader_charges_e": {"Al63": 2.6, "O105": -1.69}, "gap_eV": {"r²SCAN+rVV10": 4.08, "HSE06-D3(BJ)": 4.97}, "band_edges_from_the_vacuum_eV": {"r²SCAN+rVV10": {"highest_filled": -6.45, "lowest_empty": -2.38}, "HSE06-D3(BJ)": {"highest_filled": -7.12, "lowest_empty": -2.15}}, "dipole_e_Å": -0.4}, "the free molecule": {"bonded_neighbours_Å": {"O148": "H149 0.96, H150 0.96", "H149": "O148 0.96"}, "bader_charges_e": {"O148": -1.13, "H149": 0.57}, "homo_lumo_gap_eV": {"r²SCAN+rVV10": 7.22, "HSE06-D3(BJ)": 7.97}}, "the bound molecule": {"bonded_neighbours_Å": {"Al63": "O79 1.80, O66 1.80, O77 1.88, O48 1.91, O52 1.98, O148 2.28", "O105": "Si109 1.64, Al75 1.76", "O148": "H150 0.97, H149 0.99, Al63 2.28", "H149": "O148 0.99"}, "bader_charges_e": {"Al63": 2.6, "O105": -1.67, "O148": -1.26, "H149": 0.63, "sum over the atoms from the gas": -0.04}, "gap_eV": {"r²SCAN+rVV10": 4.55, "HSE06-D3(BJ)": 5.46}, "dipole_e_Å": -0.15}}, "vibrations": {"method": "r²SCAN+rVV10, harmonic, with imaginary wavenumbers written as negative", "moving_atoms": "H2O2", "zero_point_energy_less_the_reactants_eV": 0.12, "wavenumbers_per_cm": [3772, 3185, 1660, 989, 835, 571, 501, 456, 310, 266, 215, 166]}, "positions_Å": "O48 9.75 1.29 12.24; O52 12.66 1.47 13.19; Al63 10.81 1.21 13.82; O66 11.36 -0.48 13.56; Al75 9.16 2.52 15.70; O77 9.33 0.84 14.92; O79 10.53 2.90 14.36; O105 10.17 2.52 17.15; Si109 10.32 3.57 18.40; O148 11.94 1.05 15.80; H149 11.42 1.60 16.45; H150 11.76 0.14 16.06"}, "reactions": [{"sort": "the group's replacement by the co-reactant", "equation": "C₃H₉OSi* + H₂O → C₃H₁₀OSi + OH*", "reacting_bonds": {"where_the_path's_search_began": "at an Al atom bonded to five O, for the second molecule that was tried", "bonds_to_form": ["H149–O105", "O148–Al75"], "bonds_to_break": ["O148–H149"], "bonds_free_to_break_or_stay": ["O105–Al75"]}, "outcome": "One saddle was found on the path.", "doubts": ["Some of these results are doubtful; see the notes after them."], "values": [{"quantity": "barrier, from the bound molecule to the highest saddle", "eV": {"r²SCAN+rVV10": 1.3, "HSE06-D3(BJ)": 1.33, "optB88-vdW": 1.28, "rev-vdW-DF2": 1.21, "ωB97M-V": 1.41}, "agreement": "The slab's 5 methods with dispersion span 0.20 eV, or 15% of r²SCAN+rVV10's value."}, {"quantity": "energy of the highest saddle, from the reactants apart", "eV": {"r²SCAN+rVV10": 0.39, "HSE06-D3(BJ)": 0.58, "optB88-vdW": 0.47, "rev-vdW-DF2": 0.47, "ωB97M-V": 0.52}, "agreement": "The slab's 5 methods with dispersion agree on the sign, and span 0.19 eV, or 49% of r²SCAN+rVV10's value."}, {"quantity": "reaction energy with all the products on the surface, from the reactants apart", "eV": {"r²SCAN+rVV10": -0.2, "HSE06-D3(BJ)": -0.09, "optB88-vdW": -0.19, "rev-vdW-DF2": -0.21, "ωB97M-V": -0.07}, "agreement": "The slab's 5 methods with dispersion agree on the sign, and span 0.14 eV, or 70% of r²SCAN+rVV10's value."}, {"quantity": "reaction energy with the by-product in the gas, from the reactants apart", "eV": {"r²SCAN+rVV10": 0.65, "HSE06-D3(BJ)": 0.81, "optB88-vdW": 0.78, "rev-vdW-DF2": 0.58, "ωB97M-V": 0.76}, "agreement": "The slab's 5 methods with dispersion agree on the sign, and span 0.23 eV, or 35% of r²SCAN+rVV10's value."}, {"quantity": "desorption energy of the by-product, which includes the surface's relaxation afterwards, with no barrier searched for", "eV": {"r²SCAN+rVV10": 0.85, "HSE06-D3(BJ)": 0.9, "optB88-vdW": 0.97, "rev-vdW-DF2": 0.79, "ωB97M-V": 0.83}, "agreement": "The slab's 5 methods with dispersion agree on the sign, and span 0.18 eV, or 21% of r²SCAN+rVV10's value."}], "states": [{"state": "the path's start", "is": "a minimum", "energy_eV": -0.21, "lengths_Å": {"H149–O105": 2.3, "O148–Al75": 2.03, "O148–H149": 0.96, "O105–Al75": 1.75}, "other_bonds_since_the_reactants": "O79–H106 formed, and O69–H106 and Al75–O79 parted"}, {"state": "the saddle", "is": "a saddle", "energy_eV": 0.39, "lengths_Å": {"H149–O105": 1.14, "O148–Al75": 1.86, "O148–H149": 1.29, "O105–Al75": 1.96}, "angles_deg": {"O148–H149–O105": 136, "Al75–O105–H149": 75, "H149–O148–Al75": 76, "O105–Al75–O148": 72}, "imaginary_wavenumber_per_cm": 551, "bonded_neighbours_Å": {"Al75": "O90 1.78, O148 1.86, O100 1.90, O77 1.90, O105 1.96, H149 1.99", "O105": "H149 1.14, Si109 1.66, Al75 1.96", "O148": "H150 0.96, Al75 1.86", "H149": "O105 1.14, Al75 1.99"}, "bader_charges_e": {"Al75": 2.6, "O105": -1.59, "O148": -1.38, "H149": 0.64}, "gap_eV": {"r²SCAN+rVV10": 4.61, "HSE06-D3(BJ)": 5.53}, "dipole_e_Å": 0.03, "other_bonds_since_the_reactants": "O79–H106 formed, and O69–H106 and Al75–O79 parted"}, {"state": "the path's end", "is": "a minimum", "energy_eV": -0.2, "lengths_Å": {"H149–O105": 0.99, "O148–Al75": 1.75, "O148–H149": 1.7, "O105–Al75": 3.37}, "bonded_neighbours_Å": {"Al75": "O148 1.75, O90 1.78, O77 1.86, O100 1.88, O79 2.15", "O105": "H149 0.99, Si109 1.66", "O148": "H150 0.96, Al75 1.75", "H149": "O105 0.99"}, "bader_charges_e": {"Al75": 2.59, "O105": -1.49, "O148": -1.41, "H149": 0.64}, "gap_eV": {"r²SCAN+rVV10": 4.35, "HSE06-D3(BJ)": 5.25}, "dipole_e_Å": -0.29, "other_bonds_since_the_reactants": "O79–H106 formed, and O69–H106 parted"}, {"state": "the surface after the step", "is": "a minimum", "lengths_Å": {"O148–Al75": 1.72}, "bonded_neighbours_Å": {"Al75": "O148 1.72, O90 1.78, O77 1.86, O100 1.89, O79 2.20", "O148": "H150 0.96, Al75 1.72"}, "bader_charges_e": {"Al75": 2.59, "O148": -1.43}, "gap_eV": {"r²SCAN+rVV10": 4.38, "HSE06-D3(BJ)": 5.29}, "band_edges_from_the_vacuum_eV": {"r²SCAN+rVV10": {"highest_filled": -6.63, "lowest_empty": -2.25}, "HSE06-D3(BJ)": {"highest_filled": -7.32, "lowest_empty": -2.03}}, "dipole_e_Å": -0.32, "other_bonds_since_the_reactants": "O79–H106 formed, and O69–H106 parted"}, {"state": "the leaving gas", "is": "a molecule of SiC₃H₁₀O", "lengths_Å": {"H149–O105": 0.96}, "bonded_neighbours_Å": {"O105": "H149 0.96, Si109 1.66", "H149": "O105 0.96"}, "bader_charges_e": {"O105": -1.43, "H149": 0.58}, "homo_lumo_gap_eV": {"r²SCAN+rVV10": 6.58, "HSE06-D3(BJ)": 6.96}}], "vibrations_at_its_top": {"method": "r²SCAN+rVV10, harmonic, with imaginary wavenumbers written as negative", "moving_atoms": "C3H12AlO4Si", "zero_point_energy_less_the_reactants_eV": 0.03, "wavenumbers_per_cm": [3765, 3116, 3114, 3113, 3097, 3089, 3085, 3019, 3012, 3008, 2839, 1896, 1470, 1456, 1451, 1446, 1441, 1438, 1371, 1277, 1270, 1260, 1211, 1013, 948, 891, 863, 852, 776, 769, 767, 758, 749, 710, 696, 678, 667, 637, 594, 518, 501, 485, 456, 412, 354, 314, 299, 285, 280, 249, 247, 236, 219, 211, 199, 193, 149, 127, 97, 84, 75, 25, -546]}, "positions_Å": {"the saddle": "Al75 9.12 2.56 16.12; O77 9.47 1.04 15.03; O90 8.70 4.11 15.35; O100 7.55 1.52 16.33; O105 9.03 2.87 18.05; Si109 8.40 3.82 19.26; C110 7.45 2.85 20.54; H111 6.57 2.33 20.14; H112 8.06 2.11 21.06; H113 7.08 3.56 21.29; C114 9.85 4.63 20.10; H115 9.53 5.33 20.88; H116 10.47 5.18 19.39; H117 10.47 3.87 20.57; C118 7.19 4.98 18.46; H119 7.70 5.69 17.80; H120 6.62 5.56 19.19; H121 6.46 4.41 17.86; O148 10.86 2.72 16.75; H149 10.13 2.97 17.78; H150 11.53 3.31 16.40", "the surface after the step": "Al75 9.14 2.53 15.86; O77 9.41 0.93 14.96; O79 10.66 2.92 14.33; O90 8.65 4.15 15.32; O100 7.59 1.57 16.36; O148 10.08 2.62 17.29; H150 10.50 3.45 17.52"}, "notes_on_the_results": {"doubts": ["The path's start lies 0.70 eV above the adsorbed complex. No path up to it was converged, so a higher saddle may lie there.", "By the path's start, O69–H106 parted too. The energies include that."]}}, {"sort": "the group's removal with the co-reactant", "equation": "C₃H₉Si* + H₂O → C₃H₁₀OSi + H*", "reacting_bonds": {"where_the_path's_search_began": "with its proton passed on by an OH bonded to two Al, for the first molecule that was tried", "bonds_to_form": ["Si135–O148", "H149–O71", "H102–O103"], "bonds_to_break": ["O148–H149", "Si135–O103", "O71–H102"]}, "outcome": "One saddle was found on the path.", "doubts": ["Some of these results are doubtful; see the notes after them."], "values": [{"quantity": "barrier, from the bound molecule to the highest saddle", "eV": {"r²SCAN+rVV10": 1.81, "HSE06-D3(BJ)": 1.82, "optB88-vdW": 1.74, "rev-vdW-DF2": 1.67, "ωB97M-V": 1.93}, "agreement": "The slab's 5 methods with dispersion span 0.26 eV, or 14% of r²SCAN+rVV10's value."}, {"quantity": "energy of the highest saddle, from the reactants apart", "eV": {"r²SCAN+rVV10": 0.9, "HSE06-D3(BJ)": 1.06, "optB88-vdW": 0.93, "rev-vdW-DF2": 0.93, "ωB97M-V": 1.04}, "agreement": "The slab's 5 methods with dispersion agree on the sign, and span 0.16 eV, or 18% of r²SCAN+rVV10's value."}, {"quantity": "reaction energy with all the products on the surface, from the reactants apart", "eV": {"r²SCAN+rVV10": 0.1, "HSE06-D3(BJ)": 0.22, "optB88-vdW": 0.15, "rev-vdW-DF2": 0.18, "ωB97M-V": 0.17}, "agreement": "The slab's 5 methods with dispersion agree on the sign, and span 0.12 eV, or 120% of r²SCAN+rVV10's value."}, {"quantity": "reaction energy with the by-product in the gas, from the reactants apart", "eV": {"r²SCAN+rVV10": 0.47, "HSE06-D3(BJ)": 0.61, "optB88-vdW": 0.61, "rev-vdW-DF2": 0.4, "ωB97M-V": 0.58}, "agreement": "The slab's 5 methods with dispersion agree on the sign, and span 0.21 eV, or 45% of r²SCAN+rVV10's value."}, {"quantity": "desorption energy of the by-product, which includes the surface's relaxation afterwards, with no barrier searched for", "eV": {"r²SCAN+rVV10": 0.37, "HSE06-D3(BJ)": 0.4, "optB88-vdW": 0.46, "rev-vdW-DF2": 0.22, "ωB97M-V": 0.41}, "agreement": "The slab's 5 methods with dispersion agree on the sign, and span 0.24 eV, or 65% of r²SCAN+rVV10's value."}], "states": [{"state": "the saddle", "is": "a saddle", "energy_eV": 0.9, "lengths_Å": {"Si135–O148": 2.13, "H149–O71": 1.1, "H102–O103": 0.99, "O148–H149": 1.33, "Si135–O103": 1.81, "O71–H102": 1.85}, "angles_deg": {"H149–O148–Si135": 119, "O103–Si135–O148": 78, "O148–H149–O71": 155, "H102–O71–H149": 69, "Si135–O103–H102": 112, "O71–H102–O103": 171}, "imaginary_wavenumber_per_cm": 169, "bonded_neighbours_Å": {"O71": "H149 1.10, Al89 1.83, Al88 1.85", "H102": "O103 0.99", "O103": "H102 0.99, Si135 1.81, Al84 1.81", "Si135": "O103 1.81, O148 2.13, C136 1.87, C144 1.88, C140 1.91", "O148": "H150 0.96, Si135 2.13", "H149": "O71 1.10"}, "bader_charges_e": {"O71": -1.57, "H102": 0.64, "O103": -1.53, "Si135": 3.03, "O148": -1.3, "H149": 0.65}, "gap_eV": {"r²SCAN+rVV10": 3.91, "HSE06-D3(BJ)": 4.74}, "dipole_e_Å": -0.37}, {"state": "the path's end", "is": "a minimum", "energy_eV": 0.1, "lengths_Å": {"Si135–O148": 1.69, "H149–O71": 0.98, "H102–O103": 0.96, "O148–H149": 1.71, "Si135–O103": 3.09, "O71–H102": 2.7}, "bonded_neighbours_Å": {"O71": "H149 0.98, Al89 1.83, Al88 1.84", "H102": "O103 0.96", "O103": "H102 0.96, Al84 1.71", "Si135": "O148 1.69, C136 1.86, C140 1.86, C144 1.87", "O148": "H150 0.96, Si135 1.69", "H149": "O71 0.98"}, "bader_charges_e": {"O71": -1.55, "H102": 0.58, "O103": -1.43, "Si135": 3.04, "O148": -1.43, "H149": 0.66}, "gap_eV": {"r²SCAN+rVV10": 4.37, "HSE06-D3(BJ)": 5.29}, "dipole_e_Å": -0.17}, {"state": "the surface after the step", "is": "a minimum", "lengths_Å": {"H149–O71": 0.98, "H102–O103": 0.96, "O71–H102": 3.3}, "bonded_neighbours_Å": {"O71": "H149 0.98, Al89 1.85, Al88 1.87", "H102": "O103 0.96", "O103": "H102 0.96, Al84 1.74", "H149": "O71 0.98"}, "bader_charges_e": {"O71": -1.51, "H102": 0.58, "O103": -1.42, "H149": 0.64}, "gap_eV": {"r²SCAN+rVV10": 4.14, "HSE06-D3(BJ)": 5.04}, "band_edges_from_the_vacuum_eV": {"r²SCAN+rVV10": {"highest_filled": -6.42, "lowest_empty": -2.28}, "HSE06-D3(BJ)": {"highest_filled": -7.1, "lowest_empty": -2.06}}, "dipole_e_Å": -0.33}], "notes_on_the_results": {"doubts": ["The path's start lies 0.59 eV above the adsorbed complex. No path up to it was converged, so a higher saddle may lie there.", "Another proposed path, which might be lower, came to nothing in DFT. It reacted in another way first."]}}], "rates": {"about": "Rates are by transition-state theory, from each named method's energies on r²SCAN+rVV10's structures, with a value for each temperature. The spread is the range of the methods' logarithms. rev-vdW-DF2 and optB88-vdW are close kin, so their agreement shows little. Gases are ideal, with their translation, rigid rotation, symmetry number and spin. Calculated vibrations are r²SCAN+rVV10's harmonic ones, of the whole molecule and of the surface's light atoms that it engages. A small imaginary one counts as real, and any under 50 cm⁻¹ is raised to that. Estimated vibrations come from a rule of ours, which turns a gas's rigid motions into soft vibrations and is fitted to calculated ones, so their prefactors are only typical ones. On 919 calculated states, most of them outside that fit, it misses the free energy's thermal part by 12% on average (about 13-fold in a rate at 280 °C), and by far more with bulky ligands, so it's shifted to match a like calculated state where there is one. Every site is taken to cover 0.2 nm², to match the calculated one, to ignore its neighbours and to trap each molecule that strikes it while it's empty. Desorption follows from that by detailed balance. “At once” marks a constant over kT/h, about 10¹³ s⁻¹, where this theory fails and no spread is given. A reaction's rate is how fast an unreacted site is converted for good, if that were its only reaction. A layer's group that leaves as a molecule counts as lost only once it's in the gas. The rate includes the wait for a molecule, so it can't exceed the collisions, and methods that all reach that limit may still differ on the barrier. Tunnelling, other conformers and a weakly bound molecule's free gliding are left out, so the spread isn't the whole error. These are single steps on an ideal face, and not rates of growth.", "celsius": [150, 250, 350, 450], "gas_pressure_Pa": 10, "log10_collisions_with_a_site_per_second": [4.8, 4.7, 4.7, 4.7], "the_whole_molecule": {"vibrations": "calculated", "entropy_of_adsorption_J_per_mol_K_at_250_C_and_1_bar": -156, "desorption": {"log10_prefactor_per_second_at_250_C": 16.7, "arrhenius_activation_energy_eV_at_250_C": {"r²SCAN+rVV10": 0.8, "rev-vdW-DF2": 0.63, "optB88-vdW": 0.7, "HSE06-D3(BJ)": 0.64, "ωB97M-V": 0.78}, "log10_rate_constant_per_second": {"r²SCAN+rVV10": [7.1, 9.0, 10.2, 11.0], "rev-vdW-DF2": [9.1, 10.6, 11.5, 12.2], "optB88-vdW": [8.3, 9.9, 11.0, 11.8], "HSE06-D3(BJ)": [9.0, 10.4, 11.4, 12.1], "ωB97M-V": [7.3, 9.1, 10.3, 11.2], "spread": [2.0, 1.6, 1.3, 1.2]}}, "log10_share_of_sites_taken_if_it_did_not_react": {"r²SCAN+rVV10": [-2.3, -4.2, -5.5, -6.4], "rev-vdW-DF2": [-4.3, -5.8, -6.8, -7.5], "optB88-vdW": [-3.5, -5.2, -6.3, -7.1], "HSE06-D3(BJ)": [-4.2, -5.7, -6.7, -7.5], "ωB97M-V": [-2.5, -4.4, -5.6, -6.5], "spread": [2.0, 1.6, 1.3, 1.1]}}, "reactions": [{"equation": "C₃H₉OSi* + H₂O → C₃H₁₀OSi + OH*", "vibrations": "calculated", "over_its_transition_state_from_the_bound_molecule": {"log10_prefactor_per_second_at_250_C": 12.6, "arrhenius_activation_energy_eV_at_250_C": {"r²SCAN+rVV10": 1.22, "rev-vdW-DF2": 1.13, "optB88-vdW": 1.2, "HSE06-D3(BJ)": 1.25, "ωB97M-V": 1.33}, "log10_rate_constant_per_second": {"r²SCAN+rVV10": [-1.9, 0.9, 2.8, 4.2], "rev-vdW-DF2": [-0.8, 1.7, 3.5, 4.8], "optB88-vdW": [-1.6, 1.1, 2.9, 4.3], "HSE06-D3(BJ)": [-2.3, 0.6, 2.5, 3.9], "ωB97M-V": [-3.2, -0.2, 1.9, 3.4], "spread": [2.4, 1.9, 1.6, 1.4]}}, "log10_reverse_rate_constant_per_second": {"r²SCAN+rVV10": [5.2, 6.4, 7.3, 7.9], "rev-vdW-DF2": [4.0, 5.5, 6.5, 7.2], "optB88-vdW": [4.3, 5.7, 6.7, 7.4], "HSE06-D3(BJ)": [4.2, 5.7, 6.7, 7.4], "ωB97M-V": [5.1, 6.4, 7.2, 7.9], "spread": [1.2, 0.9, 0.8, 0.7]}, "desorption_of_its_by_product": {"log10_prefactor_per_second_at_250_C": 18.2, "arrhenius_activation_energy_eV_at_250_C": {"r²SCAN+rVV10": 0.75, "rev-vdW-DF2": 0.7, "optB88-vdW": 0.88, "HSE06-D3(BJ)": 0.8, "ωB97M-V": 0.74}, "log10_rate_constant_per_second": {"r²SCAN+rVV10": [9.2, 11.0, 12.1, 13.0], "rev-vdW-DF2": [9.9, 11.5, 12.6, "at once"], "optB88-vdW": [7.8, 9.8, 11.1, 12.1], "HSE06-D3(BJ)": [8.7, 10.5, 11.7, 12.6], "ωB97M-V": [9.4, 11.1, 12.3, 13.1], "spread": [2.1, 1.7, 1.5, null]}}, "log10_chance_that_a_colliding_molecule_reacts_before_it_leaves": {"r²SCAN+rVV10": [-9.0, -8.1, -7.4, -6.9], "rev-vdW-DF2": [-10.0, -8.8, -8.0, -7.5], "optB88-vdW": [-10.0, -8.8, -8.1, -7.5], "HSE06-D3(BJ)": [-11.2, -9.9, -8.9, -8.2], "ωB97M-V": [-10.5, -9.3, -8.4, -7.8], "spread": [2.2, 1.8, 1.5, 1.3]}, "log10_rate_per_site_per_second_if_it_were_the_only_reaction": {"r²SCAN+rVV10": [-4.2, -3.3, -2.7, -2.2], "rev-vdW-DF2": [-5.2, -4.1, -3.4, -2.8], "optB88-vdW": [-5.2, -4.1, -3.4, -2.8], "HSE06-D3(BJ)": [-6.4, -5.1, -4.2, -3.5], "ωB97M-V": [-5.7, -4.6, -3.7, -3.1], "spread": [2.2, 1.8, 1.5, 1.3]}}, {"equation": "C₃H₉Si* + H₂O → C₃H₁₀OSi + H*", "vibrations": "calculated and estimated", "over_its_transition_state_from_the_bound_molecule": {"log10_prefactor_per_second_at_250_C": 12.6, "log10_rate_constant_per_second": {"r²SCAN+rVV10": [-8.0, -4.1, -1.4, 0.6], "rev-vdW-DF2": [-6.3, -2.7, -0.2, 1.5], "optB88-vdW": [-7.1, -3.4, -0.8, 1.1], "HSE06-D3(BJ)": [-8.0, -4.1, -1.4, 0.5], "ωB97M-V": [-9.4, -5.2, -2.3, -0.3], "spread": [3.1, 2.5, 2.1, 1.8]}}, "log10_rate_per_site_per_second_if_it_were_the_only_reaction": {"r²SCAN+rVV10": [-10.3, -8.3, -6.9, -5.8], "rev-vdW-DF2": [-10.7, -8.5, -7.1, -6.0], "optB88-vdW": [-10.7, -8.6, -7.1, -6.0], "HSE06-D3(BJ)": [-12.2, -9.8, -8.1, -6.9], "ωB97M-V": [-11.9, -9.6, -7.9, -6.7], "spread": [1.9, 1.5, 1.2, 1.1]}}]}, "run_times": ["r²SCAN+rVV10 relaxation, with the learned potential PET-MAD choosing the steps, 9 runs (135 to 150 atoms): 49 to 147 s each on 16 vCPUs (AMD EPYC).", "r²SCAN+rVV10 single point, with a search for lower electronic states, 15 runs (135 to 150 atoms): 45 to 77 s each on 16 vCPUs (AMD EPYC, Intel Xeon).", "r²SCAN+rVV10 relaxation of a molecule in the DFT code, with the learned potential PET-MAD choosing the steps, 3 runs (3 to 15 atoms): 14 to 38 s each on 8 vCPUs (AMD EPYC).", "r²SCAN+rVV10 single point of a molecule in the DFT code, with a search for lower electronic states, 3 runs (3 to 15 atoms): 15 to 44 s each on 8 vCPUs (AMD EPYC).", "search for the step's paths with the learned potential PET-MAD and D3(BJ), 2 runs (150 atoms): 4,833 to 8,054 s each on 32 vCPUs (AMD EPYC, Intel Xeon).", "r²SCAN+rVV10 search for saddles and their ends in the DFT code, with the learned potential PET-MAD choosing the steps, 2 runs (150 atoms): 844 to 2,276 s each on 16 vCPUs (AMD EPYC).", "anneals by molecular dynamics, and relaxations with a learned potential, and not DFT, 2 runs (135 atoms): 71 to 73 s each on one shared H100.", "rev-vdW-DF2 single point of a molecule in the DFT code, with a search for lower electronic states, 3 runs (3 to 15 atoms): 9 to 32 s each on 8 vCPUs (AMD EPYC).", "optB88-vdW single point of a molecule in the DFT code, with a search for lower electronic states, 3 runs (3 to 15 atoms): 16 to 31 s each on 8 vCPUs (AMD EPYC).", "HSE06-D3(BJ) single point of a molecule in the DFT code, with a search for lower electronic states, 3 runs (3 to 15 atoms): 10 to 41 s each on 8 vCPUs (AMD EPYC).", "ωB97M-V single point of a molecule in the DFT code, with a search for lower electronic states, 3 runs (3 to 15 atoms): 44 to 109 s each on 8 vCPUs (AMD EPYC).", "rev-vdW-DF2 single point, with a search for lower electronic states (147 atoms): 46 s on 16 vCPUs (AMD EPYC).", "optB88-vdW single point, with a search for lower electronic states (147 atoms): 44 s on 16 vCPUs (AMD EPYC).", "HSE06-D3(BJ) single point, with a search for lower electronic states (147 atoms): 17 s on one H200.", "ωB97M-V single point, with a search for lower electronic states (147 atoms): 21 s on one H200.", "rev-vdW-DF2 single points on 4 structures in the DFT code, with a search for lower electronic states, 2 runs (150 atoms): 160 to 186 s each on 16 vCPUs (AMD EPYC).", "optB88-vdW single points on 4 structures in the DFT code, with a search for lower electronic states, 2 runs (150 atoms): 190 to 191 s each on 16 vCPUs (AMD EPYC).", "HSE06-D3(BJ) single points on 4 structures in the DFT code, with a search for lower electronic states, 2 runs (150 atoms): 61 to 76 s each on one H200.", "ωB97M-V single points on 4 structures in the DFT code, with a search for lower electronic states, 2 runs (150 atoms): 97 to 121 s each on one H200.", "r²SCAN+rVV10 force constants by finite differences in the DFT code, 13 runs (135 to 150 atoms): 79 to 797 s each on 16 vCPUs (AMD EPYC).", "r²SCAN+rVV10 force constants by finite differences in the DFT code, 2 runs (3 to 15 atoms): 57 to 611 s each on 8 vCPUs (AMD EPYC)."]}